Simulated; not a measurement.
{"formula": "Na4Sc3CrO8", "space_group": "R-3m", "property": "magnetocrystalline anisotropy and orbital moments", "method": {"name": "r²SCAN with spin–orbit coupling, in the projected form, by second variation", "program": "dft", "known_error": "On insulators with first-row d³ or high-spin d⁵ ions in our tests, it missed the measured anisotropy by up to 0.35 meV per magnetic atom. On eight of those in the DFT code, second variation missed by up to 0.13 meV, which was half of that crystal's measured value, and gave the wrong sign for one with a tiny anisotropy. r²SCAN has no unique form for spins that can tilt. On 60 random magnets with small cells, in the DFT code but with older PAW data and coarser k-meshes, the spin–orbit part in its multicollinear form, which we trust less, differed from the projected form's by a median of 21%, and had the other sign for 6. In the projected form, second variation came within 10% of self-consistent runs for 56 of the 58 of those that had both."}, "notes": ["These values belong to the calculated collinear order, which may well not be the real one, and another order would have others.", "Spin–orbit coupling is added to the collinear state by second variation. In r²SCAN the spin moments within atomic spheres are Cr ±2.47 μB. This calculation leaves out the U, so its moments and gap differ from the ground state's. Without spin–orbit coupling, and on a rough k-mesh, the gap is about 3.1 eV.", "The anisotropy is for 0 K, and includes the dipolar energy. We haven't tested the orbital moments against measurements.", "The remaining notes are on the crystal's structure and ground state.", "In our tests on oxides, the gap in r²SCAN with a U missed measured ones by 0.5 eV on average, and was about as often too wide as too narrow.", "r²SCAN+U can choose the wrong magnetic order, or give one to a crystal that really has none."], "values": {"anisotropy_constant_MJ_per_m3": 0.059, "anisotropy_energy_meV_per_magnetic_atom": 0.067, "easy_axis": "[−0.07 −0.14 1]", "hard_axis": "[0.50 1 0.02]", "direction_is_clear_of_the_known_error": false, "orbital_moments_μB": {"spins along [−0.07 −0.14 1]": {"Cr": -0.025}, "spins along a": {"Cr": -0.023}}}, "structure": {"cell": {"a": 6.221, "c": 16.14}, "sites": [["Na", "3a", 0, 0, 0], ["Na", "9e", 0.5, 0, 0], ["Sc", "9d", 0.5, 0, 0.5], ["Cr", "3b", 0, 0, 0.5], ["O", "6c", 0, 0, 0.235], ["O", "18h", 0.1623, 0.8377, 0.5677]], "relaxed_in": "r²SCAN+U (U = 1 eV on Cr)", "starting_structure": "a calculated one from the Alexandria database"}, "ground_state": {"method": "r²SCAN+U", "program": "dft", "energy_above_hull_meV_per_atom": 18, "magnetic_order": "antiferromagnetic"}, "notes_on_the_results": {"notes": ["In the calculated order, spins are opposed in 2/3 of the Cr–Cr pairs at 6.22 Å and in 2/3 at 6.47 Å. The real crystal's pattern can be another.", "The easiest direction comes out as [−0.07 −0.14 1]. Spins along a cost 0.067 meV per magnetic atom more, and along [0.50 1 0.02], the hardest, 0.074. The barrier between the first two is K = 0.059 MJ/m³. In our tests on insulators semilocal functionals have missed by as much as this K, so which direction is easiest is in some doubt. The order has less symmetry than the crystal, and this is for the domain whose spins are reversed by the shortest step along [110] and kept by that along a.", "In meV per magnetic atom, the energy along a less that along [−0.07 −0.14 1] is made of +0.070 from spin–orbit coupling in second variation and −0.003 from the dipolar fields between the atoms (without a sample's shape). Half the change in each element's spin–orbit energy is Na +0.000, Sc +0.000, Cr +0.069, O +0.001. That splits what two elements cause together equally between them, and would add up to the first part if second order were exact.", "Orbital moments are means over a site's atoms, projected on orthogonalised (Löwdin) atomic orbitals, in second variation, and positive where parallel to the atom's spin.", "The dipolar part is summed over the spin density of the run without spin–orbit coupling. It leaves out each atom's field on itself, taking an atom to be all the points that lie nearest to it. With touching spheres as the atoms, it would be +0.001 meV per magnetic atom, in place of −0.003.", "In its projected form, r²SCAN sees the spin density only along the direction that is being tested, so a tilt of the spins away from that direction has no exchange field.", "The finest k-mesh has 192 points, with a smearing of 0.05 eV. The directions are compared by their free energies at that smearing. The PAW data and the cutoff, of 594 eV, are the defaults of the DFT code."]}, "run_times": {"this_property": ["r²SCAN single point (32 atoms, 24 k-points, spin-polarised): 48 s on 8 vCPUs (Intel Xeon).", "NumPy and SciPy, dipolar sum over the spin density: 36 s on 8 vCPUs (Intel Xeon).", "r²SCAN single point with force-theorem magnetic anisotropy, continued from the converged state, 2 runs (32 atoms, 24 k-points, spin-polarised): 74 s and 4.7 min (192-point k-mesh for the non-self-consistent bands) on 8 vCPUs (Intel Xeon).", "Together these used 59 vCPU-minutes."]}}